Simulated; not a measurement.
{"fragment": "MoO2Br2", "formula": "MoO2Br2", "face": "Mo(111)", "about": "Part of a network of reactions for the thermal atomic layer deposition of Mo on itself. The slab was cut from the crystal at rev-vdW-DF2's lattice (a = 3.149 Å), and is 9.7 Å thick, with its lowest 50% of atoms held. In rev-vdW-DF2 its surface energy is 8% above that of the lowest face that was tried, (110). In rev-vdW-DF2's tests of this slab with Cl, CO and an adatom, a finer k-mesh than the energies' moved an energy of adsorption by up to 0.03 eV (1.5%), a wider cell (where the site was the same) by 0.010 eV (0.6%), and more held layers by 0.06 eV (3.7%), where the percentages are of those energies' mean size.", "method": "Plane-wave PAW DFT. rev-vdW-DF2 made the structures and vibrations, from starts that learned potentials proposed, and r²SCAN+rVV10, optB88-vdW and RPBE are single points on those structures. optB88-vdW is close kin to rev-vdW-DF2, so their agreement shows little, and RPBE has no dispersion, so it binds large fragments too weakly. A star marks what is adsorbed. Each fragment is alone in its cell on a clean face, where a film that grows is crowded and rough. Energies are electronic, with no zero-point energy unless they say so. The slab is Mo84, with its lowest 42 atoms held, in a cell of 1.20 nm² by 25 Å, with a dipole correction. Its k-mesh is 2×2 shifted for structures and 3×3 shifted for energies, which are extrapolated from a Gaussian smearing of 0.2 eV. Each energy had a search for lower electronic states. rev-vdW-DF2's also tested for a magnet, and the other methods have spin only where it found one. Free molecules and solids were relaxed in rev-vdW-DF2 too, in cells and meshes of their own, and each method has one cutoff for them and the slab. Atoms count as bonded within 1.22 times the sum of their covalent radii plus 0.1 Å, and hollows of different stacking aren't told apart. Wavenumbers are with the slab held still, so by the reduced mass the stretch of a bond to one of its atoms is too low, by up to about half where that atom is much the lighter.", "search": "The learned potential PET-MAD relaxed 112 starts, which were made by bringing the free molecule down onto the face, and as that could put its centre on the slab, 72 more that were docked. It then tried 96 changes to the lowest. Another learned potential relaxed 144 more starts. DFT relaxed 2 of the proposed structures.", "known_errors": ["Against 9 binding energies of H, O and small molecules on Ru, Rh and Ir, derived from measurements, the mean absolute error was 0.33 eV (29% of the mean size) in rev-vdW-DF2, 0.49 (43%) in r²SCAN+rVV10, 0.33 (29%) in optB88-vdW and 0.29 (25%) in RPBE. In rev-vdW-DF2, all of them were too strong. RPBE's error is mostly that of NH₃ and two alkanes, which it binds too weakly or not at all. In rev-vdW-DF2, 7 differences between them of over 0.2 eV (0.61 on average) were 25% off, and 100% had the right sign. So rev-vdW-DF2 missed our pass mark (0.2 eV and 25%, with differences under 50% off and 85% right in sign). Trends between faces are barely tested. No measured case had a halogen, a precursor or a large ligand, or was on Mo or a compound.", "In all 26 whole reactions that were checked against tabulated enthalpies (of metal halides, carbonyls and RuO₄), all four methods put the way from the gaseous precursor to the film too far uphill, by a mean 1.6 to 1.9 eV a molecule (47% to 57% of the mean size). Their spread doesn't show this error, and how it's shared among the steps is unknown.", "A random 75 early fragments were searched again, about three times as hard and from another seed. In rev-vdW-DF2 that found a state over 0.1 eV lower (3% of a mean formation energy) in 6 of them, by at most 0.8 eV. The larger ones among them had had about 50 to 65 starts on PET-MAD, where later ones have 112."], "first_starts_that_became_something_else_on_PET-MAD": {"MoO2Br* + Br*": 57, "MoO2* + 2 Br*": 50}, "adsorption_energy_eV": {"reaction": "MoO2Br2(g) → MoO2Br2*", "rev-vdW-DF2": -6.46, "r²SCAN+rVV10": -7.15, "optB88-vdW": -6.34, "RPBE": -4.53, "range": "2.62 eV, 43% of their mean size (0.81 eV without RPBE)", "signs": "agree"}, "formation_energy_eV": {"reaction": "Mo(solid) + 2 HBr(g) + 2 H2O(g) → MoO2Br2* + 3 H2(g)", "rev-vdW-DF2": -7.09, "r²SCAN+rVV10": -7.61, "optB88-vdW": -7.31, "RPBE": -5.4, "range": "2.21 eV, 32% of their mean size (0.52 eV without RPBE)", "signs": "agree"}, "desorption": {"about": "Whole, by detailed balance with an ideal gas, assuming that every collision sticks with no barrier, on 15 sites a nm². It may react sooner. The adsorbate's atoms vibrate harmonically on a rigid slab, with imaginary modes and those under 50 cm⁻¹ raised to that, which understates the entropy of what is loosely bound.", "°C": [200, 300, 400], "rev-vdW-DF2_zero_point_change_on_adsorbing_eV": 0.0, "free_energy_of_adsorption_at_10_Pa_eV": {"rev-vdW-DF2": [-5.01, -4.72, -4.43], "r²SCAN+rVV10": [-5.7, -5.41, -5.12], "optB88-vdW": [-4.89, -4.6, -4.31], "RPBE": [-3.08, -2.78, -2.49]}, "log10_rate_constant_per_s": {"rev-vdW-DF2": [-49.7, -37.8, -29.6], "r²SCAN+rVV10": [-57.0, -43.9, -34.7], "optB88-vdW": [-48.4, -36.8, -28.7], "RPBE": [-29.1, -20.8, -15.1], "range": [27.9, 23.1, 19.6], "range_without_RPBE": [8.6, 7.1, 6.0]}}, "in_rev-vdW-DF2": {"bonded": "Mo to 7 Mo; Br to 2 Mo (×2); O to 1 Mo; O to 2 Mo", "bonds_to_the_slab_Å": {"Mo1–Mo(s)": [2.62, 2.73, 2.86, 3.0, 3.01, 3.04, 3.31], "Br2–Mo(s)": [2.71, 2.76], "Br3–Mo(s)": [2.67, 2.7], "O4–Mo(s)": [1.86], "O5–Mo(s)": [2.0, 2.13]}, "own_bonds_Å": {"Mo1–Br2": 2.73, "Mo1–Br3": 2.76, "Mo1–O4": 1.99, "Mo1–O5": 2.01}, "bader_charge_e": -2.05, "bader_charges_e": {"Mo1": 0.99, "Br2": -0.53, "Br3": -0.5, "O4": -0.96, "O5": -1.05}, "work_function_eV": {"clean": 4.27, "with_it": 4.5}, "d_band_centre_of_the_bonded_atoms_when_clean_eV": -0.17, "largest_move_of_a_slab_atom_Å": 0.26, "wavenumbers_cm-1": "63 69 83 101 129 131 147 156 176 260 301 404 458 510 633", "poses_and_their_eV_above_it_on_the_structures_mesh": [["Mo to 7 Mo; Br to 2 Mo (×2); O to 1 Mo; O to 2 Mo", 0.0], ["Mo to 7 Mo; Br to 1 Mo (×2); O to 2 Mo (×2)", 0.32]], "structure_Å": "Mo1 0.00 0.00 1.12; Br2 1.23 -2.27 1.99; Br3 2.34 1.24 1.91; O4 -0.71 1.69 1.88; O5 -1.91 -0.62 1.24; Mo(s) 0.01 -0.17 -1.50; Mo(s) 1.68 1.76 -0.66; Mo(s) -2.51 0.30 -0.59; Mo(s) 0.84 -2.66 -0.66; Mo(s) -0.92 2.39 0.17; Mo(s) 2.58 -0.74 0.13; Mo(s) -1.72 -2.23 0.07"}, "run_times": ["a search for a fragment's poses with the learned potential PET-MAD (89 atoms): 1,003 s on 16 vCPUs (AMD EPYC).", "relaxations with a learned potential, and not DFT (89 atoms): 20 s on one shared H100.", "rev-vdW-DF2 relaxation of a slab, 3 runs (84 to 89 atoms): 71 to 189 s each on 16 vCPUs (AMD EPYC, Intel Xeon).", "rev-vdW-DF2 single point on a slab, with a search for lower electronic states, 3 runs (84 to 89 atoms): 55 to 929 s each on 16 vCPUs (AMD EPYC, Intel Xeon).", "r²SCAN+rVV10 single point on a slab, with a search for lower electronic states, 2 runs (84 to 89 atoms): 183 to 216 s each on 16 vCPUs (AMD EPYC).", "optB88-vdW single point on a slab, with a search for lower electronic states, 2 runs (84 to 89 atoms): 81 to 143 s each on 16 vCPUs (Intel Xeon).", "RPBE single point on a slab, with a search for lower electronic states, 2 runs (84 to 89 atoms): 95 to 168 s each on 16 vCPUs (Intel Xeon).", "rev-vdW-DF2 force constants of an adsorbate by finite differences in the DFT code (89 atoms): 1,257 s on 16 vCPUs (Intel Xeon)."]}